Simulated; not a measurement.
{"subject": "A step of wet etching: the Si–N bond of SiF₃–N(SiH₃)₂, attacked in water by HF₂⁻, with 4 further water molecules", "context": "The cluster is a free molecule that stands for one site of silicon nitride, with no lattice to hold it. The etchant is met in buffered and dilute HF. Clusters and etchants are crossed systematically, so this needn't be a workable etch, and one step's rate isn't a film's etch rate.", "cluster_smiles": "F[Si:1](F)(F)[N:2]([SiH3])[SiH3]", "etchant_smiles": "[F-:3].F", "numbered_atoms": "1 is the centre, 2 leaves it, and 3 or an atom like it attacks. Protons on N, O, S and halogens are free to move, so the names are of the starting forms.", "total_charge": -1, "method": {"search": "A learned potential (OrbMol-v2), with a correction for the solvent that we fitted to DFT, searched at random for the complexes, intermediates and saddles, with protons passing directly or by way of the other molecules. It kept only paths on which the named etchant breaks the named bond, though a water may bind the centre too, and which leave the cluster's other bonds whole. So an attack by another of the molecules, on another bond or on a capping group may be faster. Most of that search ran on a quicker network that we taught to copy the potential, which then refined the lowest. All structures are closed shells, so no path by way of radicals, or of the solid's own electrons and holes, was searched.", "structures_and_vibrations": "B3LYP-D4 in PySCF, in a C-PCM continuum of water with SMD's radii (but at least 2 Å for metals), then converged the lowest candidates, followed each saddle downhill to both its ends by relaxations in short steps, and gave the vibrations, by differences of its forces. Its basis is def2-SVP on H to F, and def2-TZVP on heavier atoms without the main groups' f functions, with diffuse functions on N, chalcogens and halogens. Every structure, vibration and energy here is from DFT or beyond. ", "energies": "Final energies are single points by PySCF, in the def2-TZVPD basis with density fitting, in SMD's continuum of water at 25 °C, with SMD18's radii for Br and I and at least 2 Å for each metal. Elements past Kr have def2's scalar-relativistic core potentials, and there is no other relativity, no spin–orbit coupling and no counterpoise correction. The second continuum is C-PCM, with 1.2 times the van der Waals radii (1.32 Å for H, and at least 2.4 Å for metals) and no surface tensions. The values in a vacuum are on the same structures. There most ions with two or more negative charges don't bind their last electrons, which only the basis holds in. CCSD(T) is a composite estimate of its basis limit in a vacuum, with ωB97M-V's solvation energy added: Hartree–Fock in quadruple zeta, MP2's correlation extrapolated from triple and quadruple zeta (both by PySCF), and Psi4's DLPNO-CCSD(T) less its local MP2 in triple zeta, with its normal cut-offs, but for a tight one on pairs and looser ones on triples. The bases are jun-cc-pV(n+d)Z for H, B to F and Al to Cl, cc-pwCVnZ for the d block, and aug-cc-pwCVnZ less its highest diffuse shell for the heavier p block, with core potentials from Cu on. The d block's outer cores and the heavier p block's d shells are correlated, and other cores are frozen. On 14 small reactions of ours, the local approximation was 0.014 eV (0.6% of their mean size) from canonical CCSD(T) on average, and at most 0.04 eV (3%), and bound every complex a little too weakly.", "charges_and_bond_orders": "Charges, Wiberg's bond orders (both in intrinsic atomic orbitals) and frontier levels are ωB97M-V's in SMD. Atoms are numbered by their lines in that point's own structure, and angles are in degrees.", "free_energies": "A free energy adds to each method's energy the zero-point and thermal terms of a rigid rotor and harmonic oscillator, with Grimme's free-rotor entropy for soft modes, at 1 mol/L. Each state is the lowest arrangement that was found for it, with no symmetry number or entropy of conformers, so values are for one bond. Changes of conformer and of hydrogen bonds, the moves of protons away from an intermediate's centre or within the reactants' and products' complexes, and a metal's uptake of water are all taken to be fast.", "barriers_and_rates": "The barrier is the largest rise in free energy along the path, from the separate reactants, their complex, or any intermediate that is reached before that rise's top. B3LYP-D4, with estimated thermal terms, judges which minima off the path are so reached. But where such a minimum seemed deep enough to raise the barrier, and its way in lay within about 30 kJ/mol of that top, ωB97M-V at 25 °C settles it for all methods. Every method's barrier is along the path that is lowest by ωB97M-V, which needn't be its own lowest. Rates are Eyring's, with no tunnelling or recrossing. The continuum is that of pure water at 25 °C at every temperature, which is a rough stand-in for a hot or concentrated bath, and its own entropy is counted in the energy. Bringing molecules together costs a gas's entropy here, so a barrier from the separate reactants probably grows too fast with temperature, by roughly 15 kJ/mol in 100 K, and these rates give no reliable activation energy."}, "known_errors": "These calculations missed their check against measurements, in every method. On 31 measured rates of molecules in water, ωB97M-V's barriers are 13 kJ/mol (17%) off on average, which is over a hundredfold in rate. It orders 49 of 53 clearly different pairs of molecules' rates rightly, but its differences are about as far off as the measured ones are large. Against 19 etch rates of Si, Ge and their compounds, each taken as one site's barrier, it's 27 kJ/mol (30%) off, and orders only 16 of 21 clear pairs rightly, so it doesn't predict selectivities. Its 22 activation energies are 30 kJ/mol (51%) too low on average. No molecule tested an oxidation, fluoride's attack on Si, or any bond of Si or Ge but Si–O, and nothing tested HfO₂, ZrO₂, a low-k film or any III–V compound but AlN. For Si–N bonds, ωB97M-V's barriers are 38 kJ/mol (40%) too low on average against six etch rates of silicon nitride, and they wrongly make it faster than silica in dilute HF. In our own tests, three new searches in place of the one, with an earlier and less thorough way of following them up, moved 102 barriers by 4 kJ/mol (6%) on average, 13 of them by over 10, and by at most 26. Converging and vibrating the structures again in a triple-zeta basis on every atom moved 21 smaller cases' barriers by 1.2 kJ/mol (1.4%) on average, and by at most 4. The forces leave out the grid's response. Adding it, on a finer grid, moved 34 structures' free energies by 0.3 kJ/mol on average (0.4% of a typical barrier), and by at most 3.", "separate_reactants": {"about": "The zero of every level is the cluster alone at 1 mol/L, and the etchant together with its waters at 1 mol/L, each in the continuum. The etchant's waters are arranged as in a further search, for forms with fewer hydrogen bonds, whose softer vibrations lower the free energy. ", "cluster": {"centre": "Si2", "centre's_charge": 2.08, "centre's_neighbours": [{"atoms": "Si2–N5", "group": "N(Si)(Si), which leaves", "length_ang": 1.675, "bond_order": 0.83, "charge": -1.36, "hydrogen_bonds_accepted": 0}, {"atoms": "Si2–F1", "group": "F", "length_ang": 1.591, "bond_order": 0.66, "charge": -0.56, "hydrogen_bonds_accepted": 0, "angle_from_the_leaving_atom": 114}, {"atoms": "Si2–F3", "group": "F", "length_ang": 1.592, "bond_order": 0.65, "charge": -0.56, "hydrogen_bonds_accepted": 0, "angle_from_the_leaving_atom": 110}, {"atoms": "Si2–F4", "group": "F", "length_ang": 1.592, "bond_order": 0.66, "charge": -0.56, "hydrogen_bonds_accepted": 0, "angle_from_the_leaving_atom": 114}], "highest_filled_eV": -10.519, "lowest_empty_eV": 0.73}, "etchant_with_its_waters": {"molecules": "HF₂⁻ + 4 H₂O", "highest_filled_eV": -11.241, "imaginary_modes_counted_as_real_per_cm": ["29i", "7i"]}}, "mechanism": "associative: the centre takes a new group, and the bond breaks afterwards", "lowest_path_found": [{"point": "the reactants' complex", "molecules": "Si₃H₆NF₃ + HF₂⁻ + 4 H₂O", "free_energy_at_25_C_kJ_per_mol": {"ωB97M-V": 29.8, "PBE0-D3(BJ)": 34.6, "r²SCAN-D4": 27.1, "LC-ωPBE-D3(BJ)": 34.6, "ωB97M-V in C-PCM": 31.9}, "energy_without_thermal_terms_by_ωB97M-V_kJ_per_mol": -38.5, "centre": "Si2", "centre's_charge": 2.04, "centre's_neighbours": [{"atoms": "Si2–N5", "group": "N(Si)(Si), which leaves", "length_ang": 1.681, "bond_order": 0.82, "charge": -1.35, "hydrogen_bonds_accepted": 0}, {"atoms": "Si2–F1", "group": "F", "length_ang": 1.589, "bond_order": 0.66, "charge": -0.56, "hydrogen_bonds_accepted": 0, "angle_from_the_leaving_atom": 115}, {"atoms": "Si2–F3", "group": "F", "length_ang": 1.608, "bond_order": 0.63, "charge": -0.58, "hydrogen_bonds_accepted": 0, "angle_from_the_leaving_atom": 108}, {"atoms": "Si2–F4", "group": "F", "length_ang": 1.59, "bond_order": 0.65, "charge": -0.56, "hydrogen_bonds_accepted": 0, "angle_from_the_leaving_atom": 118}]}, {"point": "saddle 1", "what": "Between the two ends of its descents, Si2–F8 forms.", "unstable_mode_per_cm": "67i", "that_mode_mostly_changes": ["Si2–F8"], "free_energy_at_25_C_kJ_per_mol": {"ωB97M-V": 31.0, "PBE0-D3(BJ)": 37.9, "r²SCAN-D4": 29.5, "LC-ωPBE-D3(BJ)": 37.3, "ωB97M-V in C-PCM": 34.0}, "energy_without_thermal_terms_by_ωB97M-V_kJ_per_mol": -40.8, "centre": "Si2", "centre's_charge": 2.03, "centre's_neighbours": [{"atoms": "Si2–N5", "group": "N(Si)(Si), which leaves", "length_ang": 1.685, "bond_order": 0.81, "charge": -1.35, "hydrogen_bonds_accepted": 0}, {"atoms": "Si2–F1", "group": "F", "length_ang": 1.618, "bond_order": 0.61, "charge": -0.59, "hydrogen_bonds_accepted": 0, "angle_from_the_leaving_atom": 105}, {"atoms": "Si2–F3", "group": "F", "length_ang": 1.592, "bond_order": 0.66, "charge": -0.56, "hydrogen_bonds_accepted": 0, "angle_from_the_leaving_atom": 117}, {"atoms": "Si2–F4", "group": "F", "length_ang": 1.594, "bond_order": 0.65, "charge": -0.56, "hydrogen_bonds_accepted": 0, "angle_from_the_leaving_atom": 119}, {"atoms": "Si2–F8", "group": "F", "length_ang": 2.477, "bond_order": 0.12, "charge": -0.6, "hydrogen_bonds_accepted": 3, "angle_from_the_leaving_atom": 81}]}, {"point": "intermediate 1", "what": "an adduct", "molecules": "Si₃H₆NF₄⁻ + HF + 4 H₂O", "free_energy_at_25_C_kJ_per_mol": {"ωB97M-V": -18.6, "PBE0-D3(BJ)": -14.2, "r²SCAN-D4": -24.8, "LC-ωPBE-D3(BJ)": -11.0, "ωB97M-V in C-PCM": -20.3}, "energy_without_thermal_terms_by_ωB97M-V_kJ_per_mol": -100.7, "centre": "Si2", "centre's_charge": 1.98, "centre's_neighbours": [{"atoms": "Si2–N5", "group": "N(Si)(Si), which leaves", "length_ang": 1.729, "bond_order": 0.75, "charge": -1.33, "hydrogen_bonds_accepted": 0}, {"atoms": "Si2–F1", "group": "F", "length_ang": 1.712, "bond_order": 0.49, "charge": -0.6, "hydrogen_bonds_accepted": 1, "angle_from_the_leaving_atom": 93}, {"atoms": "Si2–F3", "group": "F", "length_ang": 1.718, "bond_order": 0.48, "charge": -0.6, "hydrogen_bonds_accepted": 1, "angle_from_the_leaving_atom": 93}, {"atoms": "Si2–F4", "group": "F", "length_ang": 1.644, "bond_order": 0.58, "charge": -0.58, "hydrogen_bonds_accepted": 1, "angle_from_the_leaving_atom": 121}, {"atoms": "Si2–F8", "group": "F", "length_ang": 1.635, "bond_order": 0.6, "charge": -0.59, "hydrogen_bonds_accepted": 0, "angle_from_the_leaving_atom": 122}]}, {"point": "saddle 2", "what": "Between the two ends of its descents, Si2–F9 forms and H24 moves from F9 to O11.", "unstable_mode_per_cm": "114i", "that_mode_mostly_changes": ["Si2–F9", "O11–H24"], "free_energy_at_25_C_kJ_per_mol": {"ωB97M-V": 10.1, "PBE0-D3(BJ)": 20.7, "r²SCAN-D4": 3.0, "LC-ωPBE-D3(BJ)": 21.5, "ωB97M-V in C-PCM": 8.9}, "energy_without_thermal_terms_by_ωB97M-V_kJ_per_mol": -74.7, "centre": "Si2", "centre's_charge": 1.96, "centre's_neighbours": [{"atoms": "Si2–N5", "group": "N(Si)(Si), which leaves", "length_ang": 1.762, "bond_order": 0.65, "charge": -1.35, "hydrogen_bonds_accepted": 0}, {"atoms": "Si2–F1", "group": "F", "length_ang": 1.696, "bond_order": 0.51, "charge": -0.59, "hydrogen_bonds_accepted": 1, "angle_from_the_leaving_atom": 97}, {"atoms": "Si2–F3", "group": "F", "length_ang": 1.668, "bond_order": 0.55, "charge": -0.63, "hydrogen_bonds_accepted": 0, "angle_from_the_leaving_atom": 103}, {"atoms": "Si2–F4", "group": "F", "length_ang": 1.675, "bond_order": 0.54, "charge": -0.62, "hydrogen_bonds_accepted": 0, "angle_from_the_leaving_atom": 99}, {"atoms": "Si2–F8", "group": "F", "length_ang": 1.691, "bond_order": 0.52, "charge": -0.6, "hydrogen_bonds_accepted": 1, "angle_from_the_leaving_atom": 101}, {"atoms": "Si2–F9", "group": "FH", "length_ang": 2.362, "bond_order": 0.17, "charge": -0.55, "hydrogen_bonds_accepted": 0, "angle_from_the_leaving_atom": 179}], "other_changing_bonds": [{"atoms": "F9–H24", "length_ang": 1.078, "bond_order": 0.47}, {"atoms": "O11–H24", "length_ang": 1.291, "bond_order": 0.35}]}, {"point": "intermediate 2", "what": "an adduct", "molecules": "Si₃H₆NF₅²⁻ + H₃O⁺ + 3 H₂O", "free_energy_at_25_C_kJ_per_mol": {"ωB97M-V": -12.3, "PBE0-D3(BJ)": -2.3, "r²SCAN-D4": -22.5, "LC-ωPBE-D3(BJ)": -2.8, "ωB97M-V in C-PCM": -5.4}, "energy_without_thermal_terms_by_ωB97M-V_kJ_per_mol": -106.5, "centre": "Si2", "centre's_charge": 1.94, "centre's_neighbours": [{"atoms": "Si2–N5", "group": "N(Si)(Si), which leaves", "length_ang": 1.831, "bond_order": 0.58, "charge": -1.33, "hydrogen_bonds_accepted": 0}, {"atoms": "Si2–F1", "group": "F", "length_ang": 1.747, "bond_order": 0.47, "charge": -0.61, "hydrogen_bonds_accepted": 1, "angle_from_the_leaving_atom": 178}, {"atoms": "Si2–F3", "group": "F", "length_ang": 1.704, "bond_order": 0.49, "charge": -0.63, "hydrogen_bonds_accepted": 0, "angle_from_the_leaving_atom": 92}, {"atoms": "Si2–F4", "group": "F", "length_ang": 1.706, "bond_order": 0.5, "charge": -0.66, "hydrogen_bonds_accepted": 0, "angle_from_the_leaving_atom": 94}, {"atoms": "Si2–F8", "group": "F", "length_ang": 1.739, "bond_order": 0.45, "charge": -0.6, "hydrogen_bonds_accepted": 1, "angle_from_the_leaving_atom": 91}, {"atoms": "Si2–F9", "group": "F", "length_ang": 1.745, "bond_order": 0.46, "charge": -0.61, "hydrogen_bonds_accepted": 1, "angle_from_the_leaving_atom": 92}]}, {"point": "saddle 3", "what": "Between the two ends of its descents, H22 moves from O10 to O13 and H28 moves from O13 to N5.", "unstable_mode_per_cm": "565i", "that_mode_mostly_changes": ["O13–H22", "O10–H22"], "free_energy_at_25_C_kJ_per_mol": {"ωB97M-V": 0.1, "PBE0-D3(BJ)": 6.4, "r²SCAN-D4": -14.8, "LC-ωPBE-D3(BJ)": 6.9, "ωB97M-V in C-PCM": 4.7}, "energy_without_thermal_terms_by_ωB97M-V_kJ_per_mol": -91.2, "centre": "Si2", "centre's_charge": 1.95, "centre's_neighbours": [{"atoms": "Si2–N5", "group": "N(Si)(Si), which leaves", "length_ang": 1.887, "bond_order": 0.53, "charge": -1.3, "hydrogen_bonds_accepted": 1}, {"atoms": "Si2–F1", "group": "F", "length_ang": 1.73, "bond_order": 0.47, "charge": -0.62, "hydrogen_bonds_accepted": 1, "angle_from_the_leaving_atom": 91}, {"atoms": "Si2–F3", "group": "F", "length_ang": 1.71, "bond_order": 0.49, "charge": -0.64, "hydrogen_bonds_accepted": 0, "angle_from_the_leaving_atom": 91}, {"atoms": "Si2–F4", "group": "F", "length_ang": 1.707, "bond_order": 0.52, "charge": -0.65, "hydrogen_bonds_accepted": 0, "angle_from_the_leaving_atom": 180}, {"atoms": "Si2–F8", "group": "F", "length_ang": 1.737, "bond_order": 0.46, "charge": -0.61, "hydrogen_bonds_accepted": 1, "angle_from_the_leaving_atom": 91}, {"atoms": "Si2–F9", "group": "F", "length_ang": 1.711, "bond_order": 0.49, "charge": -0.64, "hydrogen_bonds_accepted": 0, "angle_from_the_leaving_atom": 91}], "other_changing_bonds": [{"atoms": "N5–H28", "length_ang": 1.733, "bond_order": 0.14}, {"atoms": "O10–H22", "length_ang": 1.204, "bond_order": 0.43}, {"atoms": "O13–H22", "length_ang": 1.217, "bond_order": 0.41}, {"atoms": "O13–H28", "length_ang": 1.022, "bond_order": 0.69}]}, {"point": "intermediate 3", "what": "an adduct", "molecules": "Si₃H₇NF₅⁻ + 4 H₂O", "free_energy_at_25_C_kJ_per_mol": {"ωB97M-V": -58.7, "PBE0-D3(BJ)": -43.5, "r²SCAN-D4": -59.3, "LC-ωPBE-D3(BJ)": -48.7, "ωB97M-V in C-PCM": -59.0}, "energy_without_thermal_terms_by_ωB97M-V_kJ_per_mol": -154.6, "centre": "Si2", "centre's_charge": 1.98, "centre's_neighbours": [{"atoms": "Si2–N5", "group": "NH(Si)(Si), which leaves", "length_ang": 2.002, "bond_order": 0.41, "charge": -1.1, "hydrogen_bonds_accepted": 0}, {"atoms": "Si2–F1", "group": "F", "length_ang": 1.705, "bond_order": 0.49, "charge": -0.61, "hydrogen_bonds_accepted": 1, "angle_from_the_leaving_atom": 88}, {"atoms": "Si2–F3", "group": "F", "length_ang": 1.695, "bond_order": 0.5, "charge": -0.63, "hydrogen_bonds_accepted": 0, "angle_from_the_leaving_atom": 88}, {"atoms": "Si2–F4", "group": "F", "length_ang": 1.705, "bond_order": 0.49, "charge": -0.61, "hydrogen_bonds_accepted": 1, "angle_from_the_leaving_atom": 88}, {"atoms": "Si2–F8", "group": "F", "length_ang": 1.695, "bond_order": 0.5, "charge": -0.63, "hydrogen_bonds_accepted": 0, "angle_from_the_leaving_atom": 88}, {"atoms": "Si2–F9", "group": "F", "length_ang": 1.677, "bond_order": 0.54, "charge": -0.64, "hydrogen_bonds_accepted": 0, "angle_from_the_leaving_atom": 180}]}, {"point": "saddle 4", "what": "Between the two ends of its descents, Si2–N5 breaks.", "unstable_mode_per_cm": "36i", "that_mode_mostly_changes": ["Si2–N5"], "free_energy_at_25_C_kJ_per_mol": {"ωB97M-V": -51.6, "PBE0-D3(BJ)": -40.2, "r²SCAN-D4": -55.0, "LC-ωPBE-D3(BJ)": -41.7, "ωB97M-V in C-PCM": -49.5}, "energy_without_thermal_terms_by_ωB97M-V_kJ_per_mol": -128.1, "centre": "Si2", "centre's_charge": 2.09, "centre's_neighbours": [{"atoms": "Si2–N5", "group": "NH(Si)(Si), which leaves", "length_ang": 3.404, "bond_order": 0, "charge": -1.17, "hydrogen_bonds_accepted": 0}, {"atoms": "Si2–F1", "group": "F", "length_ang": 1.624, "bond_order": 0.6, "charge": -0.6, "hydrogen_bonds_accepted": 0, "angle_from_the_leaving_atom": 175}, {"atoms": "Si2–F3", "group": "F", "length_ang": 1.635, "bond_order": 0.59, "charge": -0.59, "hydrogen_bonds_accepted": 0, "angle_from_the_leaving_atom": 69}, {"atoms": "Si2–F4", "group": "F", "length_ang": 1.636, "bond_order": 0.59, "charge": -0.6, "hydrogen_bonds_accepted": 0, "angle_from_the_leaving_atom": 68}, {"atoms": "Si2–F8", "group": "F", "length_ang": 1.692, "bond_order": 0.52, "charge": -0.61, "hydrogen_bonds_accepted": 1, "angle_from_the_leaving_atom": 82}, {"atoms": "Si2–F9", "group": "F", "length_ang": 1.673, "bond_order": 0.55, "charge": -0.63, "hydrogen_bonds_accepted": 0, "angle_from_the_leaving_atom": 91}], "other_imaginary_modes_counted_as_real_per_cm": ["9i"]}, {"point": "the products' complex", "molecules": "SiH₂OF₅⁻ + Si₂H₇N + 3 H₂O", "free_energy_at_25_C_kJ_per_mol": {"ωB97M-V": -71.7, "PBE0-D3(BJ)": -58.2, "r²SCAN-D4": -77.8, "LC-ωPBE-D3(BJ)": -60.6, "ωB97M-V in C-PCM": -74.0}, "energy_without_thermal_terms_by_ωB97M-V_kJ_per_mol": -159.4, "centre": "Si2", "centre's_charge": 2.0, "centre's_neighbours": [{"atoms": "Si2–N5", "group": "NH(Si)(Si), which leaves", "length_ang": 3.95, "bond_order": 0, "charge": -1.18, "hydrogen_bonds_accepted": 1}, {"atoms": "Si2–F1", "group": "F", "length_ang": 1.689, "bond_order": 0.52, "charge": -0.65, "hydrogen_bonds_accepted": 0}, {"atoms": "Si2–F3", "group": "F", "length_ang": 1.682, "bond_order": 0.53, "charge": -0.64, "hydrogen_bonds_accepted": 0}, {"atoms": "Si2–F4", "group": "F", "length_ang": 1.691, "bond_order": 0.51, "charge": -0.64, "hydrogen_bonds_accepted": 0}, {"atoms": "Si2–F8", "group": "F", "length_ang": 1.703, "bond_order": 0.5, "charge": -0.63, "hydrogen_bonds_accepted": 1}, {"atoms": "Si2–F9", "group": "F", "length_ang": 1.712, "bond_order": 0.49, "charge": -0.62, "hydrogen_bonds_accepted": 1}, {"atoms": "Si2–O11", "group": "OH₂", "length_ang": 1.872, "bond_order": 0.42, "charge": -0.72, "hydrogen_bonds_accepted": 0}]}], "barrier": {"at_25_C_kJ_per_mol": {"ωB97M-V": 31.0, "PBE0-D3(BJ)": 37.9, "r²SCAN-D4": 29.5, "LC-ωPBE-D3(BJ)": 37.3, "ωB97M-V in C-PCM": 34.0}, "range_over_the_methods_kJ_per_mol": 8.4, "that_range_as_percent_of_ωB97M-V's_barrier": 27, "by_ωB97M-V_it_runs": "from the separate reactants to saddle 1", "its_parts_by_ωB97M-V_kJ_per_mol": {"energy_in_a_vacuum": -52.2, "the_continuum": 11.4, "zero_point_energy": 9.7, "thermal_enthalpy": -1.9, "minus_T_times_entropy": 64.0}, "the_same_rise_by_the_structures'_B3LYP-D4_kJ_per_mol": 36.0}, "rates": [{"celsius": 25, "barrier_by_ωB97M-V_kJ_per_mol": 31.0, "log10_of_the_rate_per_second_with_1_mol_per_L_of_etchant": {"ωB97M-V": 7.4, "PBE0-D3(BJ)": 6.2, "r²SCAN-D4": 7.6, "LC-ωPBE-D3(BJ)": 6.3, "ωB97M-V in C-PCM": 6.8}, "log10_of_the_dilute_rate_constant_from_the_separate_reactants_by_ωB97M-V_L_per_mol_s": 7.4}, {"celsius": 80, "barrier_by_ωB97M-V_kJ_per_mol": 42.8, "log10_of_the_rate_per_second_with_1_mol_per_L_of_etchant": {"ωB97M-V": 6.5, "PBE0-D3(BJ)": 5.5, "r²SCAN-D4": 6.8, "LC-ωPBE-D3(BJ)": 5.6, "ωB97M-V in C-PCM": 6.1}}], "another_path": {"mechanism": "associative: the centre takes a new group, and the bond breaks afterwards", "points": ["the reactants' complex", {"point": "saddle 5", "what": "Between the two ends of its descents, Si2–O12 forms.", "unstable_mode_per_cm": "150i", "that_mode_mostly_changes": ["Si2–O12"], "free_energy_at_25_C_kJ_per_mol": {"ωB97M-V": 42.4, "PBE0-D3(BJ)": 43.2, "r²SCAN-D4": 39.6, "LC-ωPBE-D3(BJ)": 45.9, "ωB97M-V in C-PCM": 36.3}, "energy_without_thermal_terms_by_ωB97M-V_kJ_per_mol": -28.7, "centre": "Si2", "centre's_charge": 2.04, "centre's_neighbours": [{"atoms": "Si2–N5", "group": "N(Si)(Si), which leaves", "length_ang": 1.681, "bond_order": 0.82, "charge": -1.35, "hydrogen_bonds_accepted": 0}, {"atoms": "Si2–F1", "group": "F", "length_ang": 1.611, "bond_order": 0.62, "charge": -0.58, "hydrogen_bonds_accepted": 0, "angle_from_the_leaving_atom": 107}, {"atoms": "Si2–F3", "group": "F", "length_ang": 1.599, "bond_order": 0.64, "charge": -0.56, "hydrogen_bonds_accepted": 1, "angle_from_the_leaving_atom": 118}, {"atoms": "Si2–F4", "group": "F", "length_ang": 1.59, "bond_order": 0.66, "charge": -0.56, "hydrogen_bonds_accepted": 0, "angle_from_the_leaving_atom": 117}, {"atoms": "Si2–O12", "group": "OH₂", "length_ang": 2.642, "bond_order": 0.1, "charge": -0.77, "hydrogen_bonds_accepted": 0, "angle_from_the_leaving_atom": 78}]}, {"point": "intermediate 4", "what": "an adduct", "molecules": "Si₃H₈NOF₃ + HF₂⁻ + 3 H₂O", "free_energy_at_25_C_kJ_per_mol": {"ωB97M-V": 6.5, "PBE0-D3(BJ)": 2.3, "r²SCAN-D4": -6.2, "LC-ωPBE-D3(BJ)": 4.2, "ωB97M-V in C-PCM": 2.5}, "energy_without_thermal_terms_by_ωB97M-V_kJ_per_mol": -67.8, "centre": "Si2", "centre's_charge": 1.97, "centre's_neighbours": [{"atoms": "Si2–N5", "group": "N(Si)(Si), which leaves", "length_ang": 1.735, "bond_order": 0.74, "charge": -1.33, "hydrogen_bonds_accepted": 0}, {"atoms": "Si2–F1", "group": "F", "length_ang": 1.715, "bond_order": 0.48, "charge": -0.61, "hydrogen_bonds_accepted": 1, "angle_from_the_leaving_atom": 92}, {"atoms": "Si2–F3", "group": "F", "length_ang": 1.637, "bond_order": 0.61, "charge": -0.59, "hydrogen_bonds_accepted": 0, "angle_from_the_leaving_atom": 122}, {"atoms": "Si2–F4", "group": "F", "length_ang": 1.693, "bond_order": 0.5, "charge": -0.62, "hydrogen_bonds_accepted": 0, "angle_from_the_leaving_atom": 93}, {"atoms": "Si2–O12", "group": "OH₂", "length_ang": 1.717, "bond_order": 0.59, "charge": -0.76, "hydrogen_bonds_accepted": 0, "angle_from_the_leaving_atom": 121}], "imaginary_modes_counted_as_real_per_cm": ["7i"]}, {"point": "saddle 6", "what": "Between the two ends of its descents, Si2–F9 forms and H26 moves from F9 to F8.", "unstable_mode_per_cm": "80i", "that_mode_mostly_changes": ["Si2–F9"], "free_energy_at_25_C_kJ_per_mol": {"ωB97M-V": 31.6, "PBE0-D3(BJ)": 37.3, "r²SCAN-D4": 20.9, "LC-ωPBE-D3(BJ)": 35.9, "ωB97M-V in C-PCM": 27.5}, "energy_without_thermal_terms_by_ωB97M-V_kJ_per_mol": -50.2, "centre": "Si2", "centre's_charge": 1.95, "centre's_neighbours": [{"atoms": "Si2–N5", "group": "N(Si)(Si), which leaves", "length_ang": 1.751, "bond_order": 0.67, "charge": -1.35, "hydrogen_bonds_accepted": 0}, {"atoms": "Si2–F1", "group": "F", "length_ang": 1.668, "bond_order": 0.54, "charge": -0.61, "hydrogen_bonds_accepted": 0, "angle_from_the_leaving_atom": 99}, {"atoms": "Si2–F3", "group": "F", "length_ang": 1.667, "bond_order": 0.54, "charge": -0.61, "hydrogen_bonds_accepted": 0, "angle_from_the_leaving_atom": 99}, {"atoms": "Si2–F4", "group": "F", "length_ang": 1.66, "bond_order": 0.57, "charge": -0.61, "hydrogen_bonds_accepted": 0, "angle_from_the_leaving_atom": 105}, {"atoms": "Si2–F9", "group": "F", "length_ang": 2.557, "bond_order": 0.12, "charge": -0.59, "hydrogen_bonds_accepted": 2, "angle_from_the_leaving_atom": 179}, {"atoms": "Si2–O12", "group": "OH₂", "length_ang": 1.795, "bond_order": 0.49, "charge": -0.71, "hydrogen_bonds_accepted": 0, "angle_from_the_leaving_atom": 102}], "other_changing_bonds": [{"atoms": "F8–H26", "length_ang": 1.096, "bond_order": 0.45}, {"atoms": "F9–H26", "length_ang": 1.195, "bond_order": 0.36}]}, {"point": "intermediate 5", "what": "an adduct", "molecules": "Si₃H₈NOF₄⁻ + HF + 3 H₂O", "free_energy_at_25_C_kJ_per_mol": {"ωB97M-V": -2.2, "PBE0-D3(BJ)": 8.6, "r²SCAN-D4": -7.4, "LC-ωPBE-D3(BJ)": 5.1, "ωB97M-V in C-PCM": -3.0}, "energy_without_thermal_terms_by_ωB97M-V_kJ_per_mol": -91.8, "centre": "Si2", "centre's_charge": 1.93, "centre's_neighbours": [{"atoms": "Si2–N5", "group": "N(Si)(Si), which leaves", "length_ang": 1.82, "bond_order": 0.59, "charge": -1.33, "hydrogen_bonds_accepted": 0}, {"atoms": "Si2–F1", "group": "F", "length_ang": 1.69, "bond_order": 0.52, "charge": -0.64, "hydrogen_bonds_accepted": 0, "angle_from_the_leaving_atom": 95}, {"atoms": "Si2–F3", "group": "F", "length_ang": 1.695, "bond_order": 0.5, "charge": -0.63, "hydrogen_bonds_accepted": 0, "angle_from_the_leaving_atom": 92}, {"atoms": "Si2–F4", "group": "F", "length_ang": 1.7, "bond_order": 0.49, "charge": -0.63, "hydrogen_bonds_accepted": 0, "angle_from_the_leaving_atom": 91}, {"atoms": "Si2–F9", "group": "F", "length_ang": 1.745, "bond_order": 0.48, "charge": -0.61, "hydrogen_bonds_accepted": 1, "angle_from_the_leaving_atom": 176}, {"atoms": "Si2–O12", "group": "OH₂", "length_ang": 1.929, "bond_order": 0.38, "charge": -0.71, "hydrogen_bonds_accepted": 0, "angle_from_the_leaving_atom": 90}]}, {"point": "saddle 7", "what": "Between the two ends of its descents, Si2–O12 breaks.", "unstable_mode_per_cm": "72i", "that_mode_mostly_changes": ["Si2–O12"], "free_energy_at_25_C_kJ_per_mol": {"ωB97M-V": 15.1, "PBE0-D3(BJ)": 24.8, "r²SCAN-D4": 11.7, "LC-ωPBE-D3(BJ)": 24.6, "ωB97M-V in C-PCM": 11.3}, "energy_without_thermal_terms_by_ωB97M-V_kJ_per_mol": -71.4, "centre": "Si2", "centre's_charge": 1.97, "centre's_neighbours": [{"atoms": "Si2–N5", "group": "N(Si)(Si), which leaves", "length_ang": 1.771, "bond_order": 0.68, "charge": -1.33, "hydrogen_bonds_accepted": 0}, {"atoms": "Si2–F1", "group": "F", "length_ang": 1.646, "bond_order": 0.57, "charge": -0.62, "hydrogen_bonds_accepted": 0, "angle_from_the_leaving_atom": 106}, {"atoms": "Si2–F3", "group": "F", "length_ang": 1.689, "bond_order": 0.51, "charge": -0.62, "hydrogen_bonds_accepted": 0, "angle_from_the_leaving_atom": 91}, {"atoms": "Si2–F4", "group": "F", "length_ang": 1.715, "bond_order": 0.48, "charge": -0.59, "hydrogen_bonds_accepted": 1, "angle_from_the_leaving_atom": 90}, {"atoms": "Si2–F9", "group": "F", "length_ang": 1.663, "bond_order": 0.57, "charge": -0.61, "hydrogen_bonds_accepted": 0, "angle_from_the_leaving_atom": 155}, {"atoms": "Si2–O12", "group": "OH₂", "length_ang": 2.594, "bond_order": 0.11, "charge": -0.72, "hydrogen_bonds_accepted": 1, "angle_from_the_leaving_atom": 81}]}, "intermediate 1", "saddle 2", "intermediate 2", "saddle 3", "intermediate 3", "saddle 4", "the products' complex"], "barrier_at_25_C_kJ_per_mol": {"ωB97M-V": 42.4, "PBE0-D3(BJ)": 43.2, "r²SCAN-D4": 39.6, "LC-ωPBE-D3(BJ)": 45.9, "ωB97M-V in C-PCM": 36.3}}, "net_reaction": {"about": "That bond's reaction with the neutral reagent, between separate molecules in the continuum with no explicit water, each at 1 mol/L but for water, which is pure. Against eight measured equilibria, ωB97M-V's net reactions are 28 kJ/mol (109%) too favourable for the four in which HF replaces a borate's OH, and 6 (47%) off on average for the rest. Against the NBS tables (Wagman et al., J. Phys. Chem. Ref. Data 11, Suppl. 2, 1982), ωB97M-V in SMD hydrates a lone HF 14 kJ/mol (43%) too weakly, and a water 4 kJ/mol (16%) too strongly, which by itself makes the side with HF too high.", "smiles": "F + F[Si](F)(F)N([SiH3])[SiH3] >> F[Si](F)(F)F + [SiH3]N[SiH3]", "free_energy_at_25_C_kJ_per_mol": {"ωB97M-V": -50.0, "PBE0-D3(BJ)": -47.3, "r²SCAN-D4": -57.0, "LC-ωPBE-D3(BJ)": -43.2, "CCSD(T)": -53.4, "ωB97M-V in C-PCM": -51.4}, "energy_without_thermal_terms_by_ωB97M-V_kJ_per_mol": -40.1}, "other_saddles_or_held_points": {"about": "These are the structures' own B3LYP-D4 energies, with no thermal terms, above the reactants' complex. None is on the paths above.", "list": [{"between": ["the products' complex", "an adduct"], "is_a_saddle": true, "energy_kJ_per_mol": -57.4, "changing_bonds_ang": ["Si–N 2.84", "F–H 1.07", "O–H 1.31"]}, {"between": ["intermediate 5", "an adduct"], "is_a_saddle": true, "energy_kJ_per_mol": -28.8, "changing_bonds_ang": ["N–H 1.44", "O–H 1.13"]}, {"between": ["intermediate 5", "an adduct"], "is_a_saddle": true, "energy_kJ_per_mol": -21.9, "changing_bonds_ang": ["N–H 1.42", "F–H 1.42", "O–H 1.14", "O–H 1.04"]}]}, "starts_in_the_search": 8362, "series": ["Si–N(SiH₃)₂, with NH₂ or F on the centre, in which what changes is the number of F groups on the centre", "SiF₃ bound to N, in which what changes is the group that leaves", "SiF₃ bound to SiH₃ through a bridge, in which what changes is the bridge", "SiF₃–N(SiH₃)₂ with each etchant"], "structures_ang": {"the separate cluster": ["F -1.927 -1.935 0.408", "Si -1.650 -0.385 0.175", "F -2.467 0.034 -1.125", "F -2.358 0.335 1.406", "N -0.030 0.000 -0.006", "Si 1.137 -0.373 1.275", "Si 0.601 0.782 -1.466", "H 1.771 0.876 1.752", "H 2.174 -1.291 0.753", "H 0.373 -1.018 2.368", "H 2.046 0.982 -1.212", "H 0.401 -0.089 -2.646", "H -0.073 2.082 -1.682"], "the reactants' complex": ["F 2.409 1.741 -0.011", "Si 1.645 0.671 0.881", "F 2.654 0.414 2.107", "F 1.682 -0.740 0.149", "N 0.176 1.182 1.520", "Si -0.765 2.541 0.899", "Si -0.518 0.356 2.919", "F 0.156 0.912 -1.374", "F -0.243 2.643 -2.918", "O 1.309 -0.965 -2.902", "O 1.035 -3.500 -1.711", "O -1.784 -0.805 -0.796", "O -0.745 -3.004 0.429", "H -1.934 2.096 0.111", "H 0.099 3.449 0.120", "H -1.275 3.253 2.099", "H -0.001 -1.032 2.941", "H -0.161 1.045 4.181", "H -1.990 0.361 2.757", "H -0.073 1.906 -2.247", "H -2.464 -0.329 -0.296", "H 0.894 -0.273 -2.333", "H 0.439 -3.359 -0.943", "H 1.116 -2.612 -2.125", "H -1.088 -0.131 -0.996", "H 0.821 -0.924 -3.738", "H -0.259 -2.723 1.219", "H -1.133 -2.172 0.058"], "saddle 1": ["F 2.538 0.395 2.036", "Si 1.543 0.645 0.784", "F 2.371 1.704 -0.068", "F 1.609 -0.799 0.112", "N 0.098 1.173 1.472", "Si -0.875 2.497 0.836", "Si -0.484 0.427 2.960", "F 0.205 0.882 -1.286", "F 0.422 2.639 -2.865", "O -0.890 -2.927 0.470", "O 0.781 -3.566 -1.720", "O -1.857 -0.779 -0.907", "O 1.065 -1.058 -2.987", "H -1.406 3.206 2.029", "H -2.033 2.028 0.045", "H -0.037 3.426 0.054", "H -1.964 0.454 2.923", "H 0.001 -0.973 3.003", "H -0.011 1.156 4.160", "H 0.326 1.907 -2.190", "H -2.566 -0.284 -0.471", "H -0.360 -2.607 1.216", "H 0.227 -3.379 -0.931", "H 0.888 -2.692 -2.156", "H -1.135 -0.123 -1.051", "H -1.259 -2.110 0.050", "H 2.000 -0.884 -3.173", "H 0.803 -0.359 -2.346"], "intermediate 1": ["F -1.727 -0.396 -0.294", "Si -0.047 -0.501 -0.607", "F 1.658 -0.482 -0.821", "F -0.083 1.056 -1.136", "N -0.247 -1.824 -1.703", "Si -1.861 -2.407 -2.061", "Si 1.165 -2.559 -2.435", "F 0.202 -0.719 0.994", "F -0.404 1.069 3.770", "O -0.772 3.199 0.648", "O 2.992 0.920 1.172", "O -2.434 1.319 1.854", "O 1.093 2.386 2.449", "H -2.721 -1.360 -2.663", "H -1.729 -3.498 -3.057", "H -2.543 -2.971 -0.871", "H 0.694 -3.687 -3.276", "H 1.903 -1.625 -3.319", "H 2.100 -3.117 -1.429", "H 0.283 1.620 3.204", "H -0.519 2.698 -0.146", "H -1.462 2.627 1.064", "H 3.670 1.484 0.770", "H 2.600 0.424 0.425", "H -2.279 0.633 1.177", "H -1.803 1.111 2.573", "H 1.778 1.845 1.973", "H 0.494 2.755 1.745"], "saddle 2": ["F -1.571 0.320 0.210", "Si -0.286 1.414 0.380", "F -1.333 2.442 1.174", "F 1.001 2.308 0.973", "N -0.301 2.040 -1.268", "Si -1.206 1.197 -2.482", "Si 0.615 3.465 -1.629", "F 0.766 0.099 0.224", "F -0.256 0.530 2.570", "O 1.949 -3.002 2.012", "O -0.358 -1.827 2.787", "O -1.676 -2.429 0.495", "O 0.952 -2.500 -0.513", "H -2.677 1.316 -2.305", "H -0.872 1.771 -3.811", "H -0.873 -0.250 -2.523", "H 0.315 4.576 -0.689", "H 2.085 3.240 -1.602", "H 0.264 3.927 -2.997", "H -1.778 -1.475 0.302", "H 1.744 -2.900 1.052", "H 1.335 -2.686 -1.384", "H -0.917 -2.133 2.021", "H -0.283 -0.544 2.663", "H 2.755 -2.482 2.155", "H -0.857 -2.666 0.012", "H 0.537 -2.227 2.606", "H 0.923 -1.524 -0.432"], "intermediate 2": ["F -0.774 -1.817 -0.379", "Si -0.485 -0.711 0.942", "F -2.076 -0.995 1.482", "F 0.100 -2.041 1.836", "N -0.170 0.489 2.290", "Si 1.358 1.266 2.388", "Si -1.430 0.786 3.420", "F 1.109 -0.453 0.294", "F -1.075 0.541 -0.121", "O 0.801 -2.486 -2.389", "O -1.723 0.510 -2.674", "O 0.610 -0.175 -3.467", "O 2.019 1.048 -1.714", "H 2.507 0.335 2.574", "H 1.683 2.119 1.211", "H 1.374 2.176 3.568", "H -0.958 1.779 4.427", "H -2.664 1.369 2.823", "H -1.849 -0.413 4.199", "H -2.401 -0.160 -2.855", "H 0.372 -3.213 -2.868", "H 0.231 -2.311 -1.599", "H -0.357 0.095 -3.230", "H -1.562 0.470 -1.697", "H 1.201 0.377 -2.830", "H 0.704 -1.144 -3.128", "H 1.681 0.581 -0.914", "H 1.775 1.979 -1.590"], "saddle 3": ["F 1.350 0.389 -0.937", "Si 0.577 1.866 -0.477", "F -0.134 3.340 0.017", "F 2.099 2.637 -0.540", "N -1.101 1.005 -0.405", "Si -1.756 0.505 -1.941", "Si -2.263 1.673 0.709", "F 0.893 1.483 1.189", "F 0.331 2.245 -2.127", "O 0.964 -0.850 2.341", "O 1.196 -2.262 -0.950", "O 2.883 -2.315 1.241", "O -0.746 -1.469 0.753", "H -2.917 -0.393 -1.668", "H -0.785 -0.278 -2.738", "H -2.292 1.610 -2.779", "H -1.675 1.942 2.040", "H -3.351 0.672 0.903", "H -2.933 2.910 0.224", "H 1.182 -2.703 -1.813", "H 1.090 0.075 2.002", "H 0.077 -1.212 1.612", "H 2.988 -3.193 1.640", "H 1.277 -1.297 -1.128", "H 1.759 -1.378 2.027", "H 2.388 -2.466 0.402", "H -0.211 -1.976 0.090", "H -0.891 -0.559 0.312"], "intermediate 3": ["F 0.281 0.496 1.841", "Si 1.710 -0.180 1.202", "F 3.062 -0.909 0.485", "F 1.714 1.012 -0.017", "N 0.562 -1.292 -0.003", "Si -0.422 -2.532 0.863", "Si 1.445 -1.946 -1.436", "F 1.621 -1.438 2.334", "F 2.666 0.760 2.208", "O -1.425 0.226 -1.532", "O 0.004 2.545 -1.536", "O -2.289 0.989 0.993", "O -1.836 3.611 0.258", "H 0.442 -3.685 1.182", "H -1.073 -1.957 2.050", "H -1.463 -2.966 -0.101", "H 2.328 -3.047 -1.010", "H 0.401 -2.498 -2.334", "H 2.158 -0.864 -2.135", "H 0.661 2.093 -0.970", "H -1.753 -0.109 -2.379", "H -2.189 0.643 0.080", "H -2.059 2.712 0.610", "H -0.586 3.019 -0.904", "H -0.956 1.078 -1.722", "H -1.418 0.798 1.394", "H -1.453 4.088 1.010", "H -0.135 -0.646 -0.431"], "saddle 4": ["F -0.243 -1.264 4.507", "Si 0.142 -0.568 3.092", "F 1.727 -0.762 2.742", "F -1.160 0.114 2.374", "N 0.886 0.622 -0.009", "Si 2.293 -0.314 -0.378", "Si 0.789 2.320 0.297", "F -0.179 -1.975 2.209", "F 0.501 0.913 3.781", "O -0.147 -1.792 -2.453", "O -1.684 -1.849 -0.158", "O -2.606 0.655 -0.747", "O -1.043 0.754 -3.003", "H 3.430 0.246 0.395", "H 2.675 -0.255 -1.817", "H 2.080 -1.737 -0.032", "H -0.495 2.636 0.966", "H 1.931 2.712 1.158", "H 0.859 3.150 -0.940", "H -1.118 -1.896 0.635", "H -0.333 1.408 -2.914", "H -0.494 -2.384 -3.138", "H -1.075 -1.921 -0.932", "H 0.001 0.188 -0.279", "H -1.585 0.847 -2.180", "H -2.435 1.266 -0.015", "H -0.421 -0.885 -2.735", "H -2.296 -0.231 -0.427"], "the products' complex": ["F -1.217 -2.207 -1.448", "Si 0.017 -1.055 -1.400", "F 1.124 -2.112 -2.098", "F 1.168 0.180 -1.293", "N 1.974 0.319 1.745", "Si 2.422 -0.417 3.253", "Si 2.725 1.694 0.990", "F 0.430 -1.556 0.175", "F -0.479 -0.476 -2.932", "O -3.753 -0.243 -1.216", "O -1.204 0.154 -0.657", "O -0.844 0.933 1.843", "O -3.040 -0.584 -3.831", "H 3.676 -1.215 3.176", "H 1.327 -1.322 3.681", "H 2.619 0.652 4.261", "H 1.716 2.590 0.378", "H 3.430 2.435 2.068", "H 3.718 1.317 -0.046", "H -4.274 0.568 -1.116", "H 1.573 -0.351 1.072", "H -2.089 -0.613 -3.590", "H -1.078 0.436 0.299", "H -2.183 -0.011 -0.814", "H -3.644 -0.367 -2.193", "H -1.012 1.883 1.941", "H 0.133 0.832 1.944", "H -3.235 -1.462 -4.192"], "saddle 5": ["F 0.002 -1.921 -3.214", "Si 0.091 -2.047 -1.610", "F -1.459 -1.945 -1.236", "F 0.590 -3.543 -1.406", "N 1.122 -0.828 -1.083", "Si 2.353 -1.031 0.171", "Si 1.100 0.759 -1.860", "F -0.705 3.691 0.678", "F -2.303 2.809 -0.693", "O 0.339 1.915 2.355", "O -1.297 -0.320 2.137", "O 0.028 -2.393 1.008", "O -2.936 0.320 -0.006", "H 2.766 -2.441 0.297", "H 1.967 -0.442 1.469", "H 3.514 -0.244 -0.331", "H -0.251 0.986 -2.419", "H 2.110 0.843 -2.941", "H 1.410 1.768 -0.822", "H -0.696 0.457 2.228", "H 1.221 1.693 2.021", "H -0.015 2.583 1.716", "H -0.448 -1.680 1.508", "H -2.566 -0.273 -0.678", "H 0.169 -3.126 1.624", "H -1.503 3.252 -0.013", "H -1.908 -0.073 1.402", "H -2.695 1.232 -0.301"], "intermediate 4": ["F -1.226 -0.592 1.562", "Si -1.654 -0.623 -0.098", "F -3.105 -1.248 0.330", "F -2.065 -0.820 -1.728", "N -1.410 1.087 -0.266", "Si -1.723 1.840 -1.816", "Si -0.797 2.013 1.086", "F 2.148 -0.508 -2.763", "F 0.605 -2.208 -2.534", "O 0.695 -1.084 3.491", "O 2.897 0.190 -0.241", "O -0.367 -1.735 -0.335", "O 1.668 -1.847 1.048", "H -0.808 1.366 -2.882", "H -3.125 1.655 -2.263", "H -1.501 3.298 -1.656", "H -0.636 3.417 0.633", "H -1.720 2.024 2.246", "H 0.535 1.540 1.534", "H 2.631 0.007 -1.171", "H 1.077 -0.264 3.841", "H -0.091 -0.798 2.987", "H 2.434 1.008 -0.004", "H 2.183 -1.092 0.655", "H -0.032 -1.953 -1.293", "H 1.440 -1.292 -2.676", "H 0.485 -1.797 0.334", "H 1.462 -1.584 1.980"], "saddle 6": ["F 0.490 -1.385 -1.316", "Si 0.609 0.180 -0.753", "F 0.190 1.723 -0.279", "F 0.807 0.717 -2.311", "N 2.231 0.119 -0.095", "Si 3.250 -1.229 -0.492", "Si 2.754 1.383 0.973", "F -2.895 -1.740 -1.624", "F -1.774 0.258 -1.677", "O -1.699 -2.603 0.593", "O -1.946 1.190 1.949", "O -0.384 -0.377 0.635", "O -3.085 2.112 -0.316", "H 3.315 -1.461 -1.957", "H 4.626 -0.943 -0.013", "H 2.806 -2.496 0.148", "H 2.923 2.689 0.284", "H 1.806 1.584 2.099", "H 4.069 1.004 1.549", "H -0.963 0.277 1.165", "H -2.201 -2.446 -0.243", "H -1.151 -3.385 0.424", "H -1.472 1.909 2.394", "H -2.636 1.432 -0.879", "H -0.838 -1.287 0.618", "H -2.358 -0.786 -1.661", "H -4.033 1.942 -0.416", "H -2.439 1.619 1.199"], "intermediate 5": ["F 2.533 1.460 -0.605", "Si 1.027 0.788 -0.237", "F 0.630 2.023 0.855", "F 1.292 -0.592 -1.194", "N 0.137 1.610 -1.595", "Si 0.037 0.812 -3.117", "Si -0.596 3.138 -1.300", "F 0.015 -2.341 3.742", "F 1.776 -0.065 1.087", "O 1.174 -2.578 1.666", "O -0.828 -2.716 -0.222", "O -0.607 -0.057 0.343", "O -1.176 -0.007 2.936", "H 1.359 0.519 -3.736", "H -0.683 1.693 -4.079", "H -0.726 -0.467 -3.086", "H 0.363 4.197 -0.880", "H -1.226 3.627 -2.558", "H -1.682 3.102 -0.281", "H -0.637 -3.004 -1.129", "H 0.490 -2.777 0.982", "H 1.474 -1.662 1.442", "H -1.665 -3.146 0.016", "H -0.791 -0.019 1.328", "H -0.708 -1.004 0.071", "H 0.530 -2.469 2.838", "H -0.770 -0.808 3.333", "H -0.745 0.740 3.378"], "saddle 7": ["F -0.104 3.155 -0.205", "Si -0.258 1.521 -0.324", "F -1.807 1.554 -0.998", "F 1.246 1.192 0.431", "N 0.446 1.080 -1.888", "Si -0.567 1.121 -3.300", "Si 2.123 0.630 -1.979", "F -3.090 -1.521 0.954", "F -0.963 1.205 1.148", "O 1.819 0.228 2.916", "O 0.499 -2.063 2.084", "O -0.637 -1.044 -0.245", "O -1.971 -2.000 3.032", "H 0.291 0.876 -4.489", "H -1.615 0.066 -3.310", "H -1.224 2.435 -3.512", "H 2.446 -0.604 -1.220", "H 2.443 0.345 -3.403", "H 3.052 1.704 -1.543", "H -0.999 -2.024 2.769", "H -0.558 -1.411 -1.138", "H 1.658 0.664 2.054", "H 0.232 -1.760 1.187", "H -2.059 -1.265 3.660", "H -1.563 -1.209 0.028", "H 2.783 0.148 2.981", "H 1.022 -1.310 2.448", "H -2.645 -1.711 1.862"]}, "run_times": ["search by a learned potential (OrbMol-v2) plus a model of solvation (28 atoms): 927 s on 32 vCPUs (Intel Xeon).", "convergence of saddles, with the descents to their ends, by B3LYP-D4 in C-PCM water, in PySCF, 12 runs (28 atoms): 400 to 1,075 s each on 16 vCPUs (AMD EPYC, Intel Xeon).", "relaxation of the lowest candidates by B3LYP-D4 in C-PCM water, in PySCF, 7 runs (28 atoms): 202 to 617 s each on 16 vCPUs (AMD EPYC, Intel Xeon).", "vibrations by B3LYP-D4 in C-PCM water, in PySCF, 14 runs (28 atoms): 527 to 1,223 s each on 32 vCPUs (AMD EPYC, Intel Xeon).", "def2-TZVPD single points in PySCF, in four functionals in SMD water, and in ωB97M-V also in C-PCM and a vacuum, 15 runs (28 atoms): 451 to 897 s each on 8 vCPUs (AMD EPYC, Intel Xeon).", "search by a learned potential (OrbMol-v2) plus a model of solvation, 2 runs (13 to 15 atoms): 105 to 422 s each on 16 vCPUs (AMD EPYC).", "relaxation of the lowest candidates by B3LYP-D4 in C-PCM water, in PySCF, 5 runs (2 to 15 atoms): 12 to 225 s each on 4 vCPUs (AMD EPYC, Intel Xeon).", "vibrations by B3LYP-D4 in C-PCM water, in PySCF (13 atoms): 154 s on 16 vCPUs (Intel Xeon).", "vibrations by B3LYP-D4 in C-PCM water, in PySCF, 4 runs (2 to 15 atoms): 7 to 337 s each on 4 vCPUs (AMD EPYC).", "search by a learned potential (OrbMol-v2) plus a model of solvation, 3 runs (2 to 10 atoms): 11 to 133 s each on 4 vCPUs (AMD EPYC, Intel Xeon).", "def2-TZVPD single points in PySCF, in four functionals in SMD water, and in ωB97M-V also in C-PCM and a vacuum, 5 runs (2 to 15 atoms): 11 to 190 s each on 4 vCPUs (AMD EPYC, Intel Xeon)."]}